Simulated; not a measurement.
{"formula": "Sr4Bi2Sb", "space_group": "I-42d", "property": "Bader charges", "method": {"name": "r²SCAN+rVV10, with Bader's analysis of the density", "program": "our DFT code", "known_error": "In our tests on over 100 crystals, our DFT code's and VASP's mean charges of an element differed by 0.01 e in the median, and by about 0.3 e at most, in perchlorates, where our DFT code's match a calculation with all the electrons."}, "notes": ["A Bader charge is not an oxidation state: in a salt it's usually smaller, and in an alloy it also counts how the atoms share the space.", "Our own script averages the atoms' charges, and gives any maximum of the density on a bond between two like atoms of a non-metal or metalloid to those atoms.", "Electrons between the atoms, as in an electride, count as an atom's unless the density has a maximum there.", "The values leave out spin–orbit coupling."], "caution": "The crystal's structure or ground state is in some doubt; see the notes after the results.", "values": {"mean_charges_e": {"Sr": 1.36, "Bi": -1.77, "Sb": -1.9}, "mean_basin_volumes_Å3": {"Sr": 21.9, "Bi": 55.8, "Sb": 54.7}}, "structure": {"cell": {"a": 10.033, "c": 10.082}, "sites": [["Sr", "16e", 0.0719, 0.1786, 0.2991], ["Bi", "8d", 0.378, 0.25, 0.125], ["Sb", "4a", 0, 0, 0]], "relaxed_in": "r²SCAN+rVV10", "starting_structure": "a calculated one from the Alexandria database"}, "ground_state": {"method": "r²SCAN+rVV10", "program": "our DFT code", "energy_above_hull_meV_per_atom": 25, "magnetic_order": "none"}, "notes_on_the_results": {"notes": ["The remaining notes are on the crystal's structure and ground state.", "Spin–orbit coupling takes the ground state's density of states at the Fermi level from 0.79 to 0.44 per eV per atom. So large a change may come from a sharp peak, and is then unreliable."]}, "run_times": {"this_property": ["Our DFT code, r²SCAN+rVV10 single point with Bader charges (14 atoms, 192 k-points): 23 s on 16 vCPUs (AMD EPYC)."]}}